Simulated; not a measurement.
{"formula": "YPtSb", "space_group": "F-43m", "property": "large polarons", "method": {"name": "r²SCAN, by Fröhlich's model and Feynman's solution of it, from the band masses, the Born charges and the vibrations at Γ", "program": "dft", "known_error": "In our tests on six simple semiconductors and halides, the electrons' coupling lay within 20% of the value that follows from measurements in five (listed by Devreese, arXiv:cond-mat/0004497) and was half of it in CuCl (whose measured phonon we took from memory), and holes, edges of d or f bands and compounds of Pb, Bi or Po weren't tested."}, "notes": ["Spin–orbit coupling is left out. Where the edge is made of the p, d or f levels of Pt or Sb, it can change a mass severalfold, and the other values change with the mass.", "Masses are in electron masses, at the polar phonons' energy from each band edge, and α is the Fröhlich coupling. The model leaves out short-range forces, which can trap a carrier whatever its α.", "The remaining notes are on the crystal's structure and ground state.", "The ground state's two gaps alone don't show whether spin–orbit coupling has inverted the bands.", "With spin–orbit coupling a gap in r²SCAN is usually too narrow, unless the bands are inverted, so it needn't be nearer the real one than the gap without."], "caution": "Some of these results are doubtful; see the notes after them.", "structure": {"cell": {"a": 6.585}, "sites": [["Y", "4a", 0, 0, 0], ["Pt", "4c", 0.25, 0.25, 0.25], ["Sb", "4b", 0.5, 0.5, 0.5]], "relaxed_in": "r²SCAN", "starting_structure": "a measured one from the Crystallography Open Database"}, "values": {"electron_frohlich_coupling": 0.026, "electron_polaron_binding_meV": 0.5, "electron_polaron_mass_m_e": 0.053, "hole_frohlich_coupling": 0.054, "hole_polaron_binding_meV": 1.1, "hole_polaron_mass_m_e": 0.25, "mean_longitudinal_polar_phonon_meV": 19}, "ground_state": {"method": "r²SCAN", "program": "dft", "energy_above_hull_meV_per_atom": 0, "magnetic_order": "none"}, "notes_on_the_results": {"notes": ["ε∞ is 17.89 and ε₀ is 19.3, and 1/ε∞ − 1/ε₀, as a mean over directions, is 0.00419. The longitudinal polar modes that screen most lie between 16 and 23 meV.", "Electrons, at Γ: the conductivity mass is 0.053, and α uses ⟨√m⟩² = 0.053. Summed over the polar modes, α is 0.03, and with a mean phonon of 19 meV the length √(ħ/2mω) is 61.0 Å. The polaron is bound by 0.50 meV, and its mass is 0.053.", "Holes, at Γ: the conductivity mass is 0.24, and α uses ⟨√m⟩² = 0.24, over 3 bands. Summed over the polar modes, α is 0.05, and with a mean phonon of 19 meV the length √(ħ/2mω) is 28.6 Å. The polaron is bound by 1.1 meV, and its mass is 0.25. With the band's anisotropy, the coupling is taken to add to the polaron's mass as α = 0.06 would in a round band. By direction and band, the masses run from about 0.038 to 1.1 or more, so one mass stands for them only roughly.", "With so narrow a calculated gap, ε∞ and a light band's mass can be far off, and the polarons' values with them.", "Spin–orbit coupling may invert the bands, and these values, which leave it out, could then be far off.", "The remaining notes are on the crystal's structure and ground state.", "Without spin–orbit coupling, a narrow gap in r²SCAN of a compound of Sb, Te, Hg or Tl can be too wide as well as too narrow."]}, "run_times": {"this_property": ["r²SCAN DFPT Γ-point phonons, permittivity and Born charges with their ground state (3 atoms, 8×8×8 k-mesh, 8×8×8 k-mesh for the density and further k-points of its own for the field's response): 38 s on 4 vCPUs (AMD EPYC).", "r²SCAN single point with band energies (3 atoms, 7×7×7 k-mesh, bands at 49 k-points): 6 s on 4 vCPUs (AMD EPYC).", "Together these used 2.9 vCPU-minutes."]}}